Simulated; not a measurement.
{"material": "Pd(001) on Si₃N₄(0001) (β-silicon nitride structure)", "family": "metal films on covalent crystals", "design": {"metal": "Pd(001)", "substrate": "Si3N4(0001)"}, "interface": "Pd(001) on Si₃N₄(0001) (β-silicon nitride structure)", "metal_structure": "fcc", "model": "A clean film on a clean face, at 0 K. It is strained to a common cell with at least six of its atoms to a layer, and never to a smaller one or a multiple of that, even where the two lattices match, so it usually meets the face at many different sites. The work of adhesion is the work to part them, or twice the metal's surface energy if that is less. The contact angle follows from it by the Young–Dupré equation.", "method": "r²SCAN+rVV10 with PAW at 450 eV, in the DFT code. The learned potential PET-MAD searched for the face's reconstruction and the film's placing, and DFT relaxed the lowest that it found, with the ceramic's lower half held and the film's outer layers rigid. There is no dipole correction. Each material's crystal and surface energy, and an insulator's band edges, were calculated once beforehand, and aren't among this design's timed runs.", "check_against_measurements": {"summary": "This method failed its check. The work of adhesion was compared with published wetting, mostly read at second hand. Nearly all is of liquid drops, whose works were divided by 0.78, the median ratio of the liquids' measured tensions to the calculated surface energies. On 27 pairs, changes were 0.65 J/m² off, where 0.45 was allowed and predicting none gives 0.61, and the values were 0.7 J/m² too high on average, perhaps because the measured faces were oxidised. Changes of metal on one crystal were 0.44 off, against 0.70, and changes of crystal 0.92, against 0.36. The angle was not scored, and the height and the barrier are unchecked. Only six of the listed crystals were compared, and no film of Sb, Bi or a compound.", "properties": {}}, "work_of_adhesion_J_per_m2": 2.29, "work_to_part_J_per_m2": 2.29, "work_to_part_before_sides_relax_J_per_m2": 3.34, "work_to_part_by_PET_MAD_J_per_m2": 1.79, "given_back_as_sides_relax_J_per_m2": {"film": 0.17, "ceramic": 0.89}, "contact_angle_degrees": 85, "metal_surface_energy_J_per_m2": 2.1, "ceramic_surface_energy_mean_of_both_faces_J_per_m2": 3.14, "first_layer_above_highest_ceramic_atom_angstrom": 1.39, "first_layer_to_nearest_ceramic_atom": {"Pd–Si": {"least_angstrom": 2.28, "mean_angstrom": 2.62, "film_atoms": 20, "film_atoms_near_the_least": 13, "near_means_within_angstrom": 0.35}, "Pd–N": {"least_angstrom": 2.05, "mean_angstrom": 2.37, "film_atoms": 20, "film_atoms_near_the_least": 13, "near_means_within_angstrom": 0.35}}, "in_the_top_angstrom_of_a_cell_of_the_bare_face": "4 N and 3 Si", "area_angstrom2": 149.9, "film_principal_strains": [0.0141, -0.0242], "angle_as_laid_between_film_shortest_in_plane_bond_and_face_shortest_repeat_degrees": 13.9, "k_mesh": [4, 2, 1], "electron_barrier_with_HSE06_edges_eV": 4.27, "ceramic_HSE06_gap_on_its_mesh_eV": 5.77, "barrier_range_over_the_middle_atoms_eV": 0.82, "barrier_definition": "The bulk's HSE06 conduction edge, lined up on the electrostatic potential at the slab's middle atoms, less the slab's r²SCAN+rVV10 Fermi level. The range is the span of those atoms' line-ups. That span is between single sites of a thin, relaxed slab, and isn't the mean's error. In 173 test designs the innermost atoms alone moved the mean by at most about 0.25 eV.", "bulk_HSE06_and_r2SCAN_edges_seconds_on_16_CPUs": 40, "structure_relaxed_by_PET_MAD": {"cell_angstrom": [[7.595, 0.0, 0.0], [3.798, 19.733, 0.0], [0.0, 0.0, 26.683]], "elements": ["Si", "Si", "Si", "Si", "Si", "Si", "Si", "Si", "Si", "N", "N", "N", "N", "N", "N", "N", "N", "N", "N", "N", "N", "Si", "Si", "Si", "Si", "Si", "Si", "Si", "Si", "Si", "N", "N", "N", "N", "N", "N", "N", "N", "N", "N", "N", "N", "Si", "Si", "Si", "Si", "Si", "Si", "Si", "Si", "Si", "N", "N", "N", "N", "N", "N", "N", "N", "N", "N", "N", "N", "Si", "Si", "Si", "Si", "Si", "Si", "Si", "Si", "Si", "N", "N", "N", "N", "N", "N", "N", "N", "N", "N", "N", "N", "Si", "Si", "Si", "Si", "Si", "Si", "Si", "Si", "Si", "N", "N", "N", "N", "N", "N", "N", "N", "N", "N", "N", "N", "Si", "Si", "Si", "Si", "Si", "Si", "Si", "Si", "Si", "N", "N", "N", "N", "N", "N", "N", "N", "N", "N", "N", "N", "Pd", "Pd", "Pd", "Pd", "Pd", "Pd", "Pd", "Pd", "Pd", "Pd", "Pd", "Pd", "Pd", "Pd", "Pd", "Pd", "Pd", "Pd", "Pd", "Pd", "Pd", "Pd", "Pd", "Pd", "Pd", "Pd", "Pd", "Pd", "Pd", "Pd", "Pd", "Pd", "Pd", "Pd", "Pd", "Pd", "Pd", "Pd", "Pd", "Pd", "Pd", "Pd", "Pd", "Pd", "Pd", "Pd", "Pd", "Pd", "Pd", "Pd", "Pd", "Pd", "Pd", "Pd", "Pd", "Pd", "Pd", "Pd", "Pd", "Pd", "Pd", "Pd", "Pd", "Pd", "Pd", "Pd", "Pd", "Pd", "Pd", "Pd", "Pd", "Pd", "Pd", "Pd", "Pd", "Pd", "Pd", "Pd", "Pd", "Pd"], "positions_angstrom": [[5.374, 4.94, 6.086], [9.172, 11.517, 6.086], [5.374, 18.095, 6.086], [7.376, 2.885, 6.134], [3.579, 9.463, 6.134], [7.376, 16.04, 6.134], [3.218, 6.413, 6.392], [7.016, 12.99, 6.392], [10.813, 19.568, 6.392], [1.299, 0.071, 6.286], [5.097, 6.649, 6.286], [8.894, 13.226, 6.286], [6.45, 1.471, 6.015], [2.652, 8.049, 6.015], [6.45, 14.626, 6.015], [3.501, 4.756, 5.941], [7.298, 11.334, 5.941], [3.501, 17.911, 5.941], [6.804, 4.268, 5.5], [3.006, 10.845, 5.5], [6.804, 17.423, 5.5], [5.332, 1.457, 7.413], [9.129, 8.035, 7.413], [5.332, 14.612, 7.413], [3.554, 3.791, 7.425], [7.352, 10.368, 7.425], [3.554, 16.946, 7.425], [2.172, 1.129, 7.339], [5.97, 7.707, 7.339], [9.767, 14.284, 7.339], [1.731, 6.329, 7.454], [5.529, 12.906, 7.454], [9.326, 19.484, 7.454], [5.205, 4.229, 7.655], [9.003, 10.807, 7.655], [5.205, 17.384, 7.655], [1.021, 2.484, 7.339], [4.819, 9.061, 7.339], [8.616, 15.638, 7.339], [3.681, 2.038, 7.194], [7.478, 8.616, 7.194], [3.681, 15.193, 7.194], [6.004, 5.059, 8.875], [9.802, 11.636, 8.875], [6.004, 18.214, 8.875], [7.807, 2.671, 8.875], [4.01, 9.248, 8.875], [7.807, 15.826, 8.875], [1.379, 5.426, 8.875], [5.176, 12.003, 8.875], [8.974, 18.581, 8.875], [2.391, 0.204, 8.875], [6.189, 6.781, 8.875], [9.986, 13.359, 8.875], [6.223, 1.969, 8.875], [2.426, 8.546, 8.875], [6.223, 15.124, 8.875], [2.779, 4.405, 8.875], [6.576, 10.982, 8.875], [10.374, 17.56, 8.875], [7.595, 4.385, 8.875], [3.798, 10.962, 8.875], [7.595, 17.54, 8.875], [5.415, 1.473, 10.33], [1.553, 8.092, 10.295], [5.347, 14.645, 10.25], [3.626, 3.943, 10.338], [7.405, 10.505, 10.328], [3.637, 17.072, 10.345], [2.465, 1.195, 10.321], [6.195, 7.763, 10.344], [10.046, 14.333, 10.328], [1.392, 6.366, 10.337], [5.164, 12.928, 10.341], [9.074, 19.459, 10.392], [5.217, 4.621, 10.366], [8.985, 11.232, 10.35], [5.21, 17.8, 10.366], [1.029, 2.17, 10.314], [4.766, 8.748, 10.346], [8.646, 15.335, 10.295], [3.843, 2.219, 10.285], [7.572, 8.788, 10.264], [3.801, 15.361, 10.226], [6.099, 5.1, 11.754], [2.284, 11.691, 11.732], [6.134, 18.265, 11.737], [7.818, 2.636, 11.812], [3.918, 9.224, 11.824], [7.771, 15.802, 11.7], [1.398, 5.46, 11.845], [5.213, 12.022, 11.845], [9.111, 18.508, 11.908], [2.587, 0.233, 11.713], [6.211, 6.824, 11.766], [10.062, 13.438, 11.787], [6.227, 1.963, 11.76], [2.262, 8.742, 11.709], [6.159, 15.292, 11.541], [2.826, 4.461, 11.812], [6.562, 10.943, 11.775], [10.476, 17.38, 11.909], [7.641, 4.357, 11.896], [3.824, 10.967, 11.948], [7.679, 17.493, 11.933], [5.396, 1.471, 13.196], [1.508, 8.219, 13.178], [6.041, 14.602, 13.098], [3.707, 4.149, 13.287], [7.372, 10.872, 13.309], [3.915, 17.179, 13.387], [1.76, 0.472, 13.22], [5.385, 7.015, 13.3], [9.114, 13.498, 13.255], [1.275, 6.566, 13.122], [5.47, 13.032, 13.194], [9.049, 19.511, 13.29], [5.164, 5.15, 13.239], [8.846, 11.764, 13.124], [5.078, 18.473, 13.129], [8.528, 1.932, 13.181], [4.404, 8.396, 13.239], [7.879, 14.734, 13.12], [4.065, 2.482, 13.397], [7.787, 9.23, 13.671], [5.028, 15.816, 13.822], [12.199, 18.505, 15.349], [10.209, 16.605, 15.207], [8.469, 14.574, 15.243], [12.175, 22.391, 15.1], [10.33, 20.461, 15.152], [8.347, 18.533, 15.092], [14.061, 16.48, 15.314], [11.987, 14.545, 15.321], [14.346, 28.154, 14.932], [12.276, 26.103, 15.136], [10.254, 24.312, 15.105], [8.406, 22.364, 15.391], [14.072, 20.436, 15.298], [14.084, 32.21, 15.122], [12.412, 30.01, 15.379], [10.324, 27.97, 15.037], [15.967, 26.172, 15.5], [14.101, 24.253, 15.294], [10.258, 31.983, 14.946], [16.002, 30.172, 15.278], [14.13, 18.427, 17.269], [12.16, 16.429, 17.293], [10.196, 14.429, 17.28], [14.036, 22.336, 17.298], [12.169, 20.38, 17.283], [10.273, 18.427, 17.251], [8.354, 16.473, 17.232], [6.5, 14.401, 17.214], [16.014, 28.231, 17.255], [14.036, 26.246, 17.292], [12.122, 24.254, 17.184], [10.314, 22.316, 17.238], [8.416, 20.368, 17.274], [15.978, 32.224, 17.166], [14.139, 30.229, 17.297], [12.239, 28.191, 17.23], [10.368, 26.265, 17.256], [8.416, 24.266, 17.341], [12.154, 32.159, 17.163], [10.302, 30.203, 17.205], [12.186, 18.379, 19.237], [10.287, 16.406, 19.237], [8.388, 14.433, 19.237], [12.186, 22.326, 19.237], [10.287, 20.352, 19.237], [8.388, 18.379, 19.237], [14.084, 16.406, 19.237], [12.186, 14.433, 19.237], [14.084, 28.245, 19.237], [12.186, 26.272, 19.237], [10.287, 24.299, 19.237], [8.388, 22.326, 19.237], [14.084, 20.352, 19.237], [14.084, 32.192, 19.237], [12.186, 30.219, 19.237], [10.287, 28.245, 19.237], [15.983, 26.272, 19.237], [14.084, 24.299, 19.237], [10.287, 32.192, 19.237], [15.983, 30.219, 19.237], [14.084, 18.379, 21.183], [12.186, 16.406, 21.183], [10.287, 14.433, 21.183], [14.084, 22.326, 21.183], [12.186, 20.352, 21.183], [10.287, 18.379, 21.183], [8.388, 16.406, 21.183], [6.489, 14.433, 21.183], [15.983, 28.245, 21.183], [14.084, 26.272, 21.183], [12.186, 24.299, 21.183], [10.287, 22.326, 21.183], [8.388, 20.352, 21.183], [15.983, 32.192, 21.183], [14.084, 30.219, 21.183], [12.186, 28.245, 21.183], [10.287, 26.272, 21.183], [8.388, 24.299, 21.183], [12.186, 32.192, 21.183], [10.287, 30.219, 21.183]]}, "structure_relaxed_by_DFT": {"cell_angstrom": [[7.595, 0.0, 0.0], [3.798, 19.733, 0.0], [0.0, 0.0, 26.683]], "elements": ["Si", "Si", "Si", "Si", "Si", "Si", "Si", "Si", "Si", "N", "N", "N", "N", "N", "N", "N", "N", "N", "N", "N", "N", "Si", "Si", "Si", "Si", "Si", "Si", "Si", "Si", "Si", "N", "N", "N", "N", "N", "N", "N", "N", "N", "N", "N", "N", "Si", "Si", "Si", "Si", "Si", "Si", "Si", "Si", "Si", "N", "N", "N", "N", "N", "N", "N", "N", "N", "N", "N", "N", "Si", "Si", "Si", "Si", "Si", "Si", "Si", "Si", "Si", "N", "N", "N", "N", "N", "N", "N", "N", "N", "N", "N", "N", "Si", "Si", "Si", "Si", "Si", "Si", "Si", "Si", "Si", "N", "N", "N", "N", "N", "N", "N", "N", "N", "N", "N", "N", "Si", "Si", "Si", "Si", "Si", "Si", "Si", "Si", "Si", "N", "N", "N", "N", "N", "N", "N", "N", "N", "N", "N", "N", "Pd", "Pd", "Pd", "Pd", "Pd", "Pd", "Pd", "Pd", "Pd", "Pd", "Pd", "Pd", "Pd", "Pd", "Pd", "Pd", "Pd", "Pd", "Pd", "Pd", "Pd", "Pd", "Pd", "Pd", "Pd", "Pd", "Pd", "Pd", "Pd", "Pd", "Pd", "Pd", "Pd", "Pd", "Pd", "Pd", "Pd", "Pd", "Pd", "Pd", "Pd", "Pd", "Pd", "Pd", "Pd", "Pd", "Pd", "Pd", "Pd", "Pd", "Pd", "Pd", "Pd", "Pd", "Pd", "Pd", "Pd", "Pd", "Pd", "Pd", "Pd", "Pd", "Pd", "Pd", "Pd", "Pd", "Pd", "Pd", "Pd", "Pd", "Pd", "Pd", "Pd", "Pd", "Pd", "Pd", "Pd", "Pd", "Pd", "Pd"], "positions_angstrom": [[5.374, 4.94, 6.086], [9.172, 11.517, 6.086], [5.374, 18.095, 6.086], [7.376, 2.885, 6.134], [3.579, 9.463, 6.134], [7.376, 16.04, 6.134], [3.218, 6.413, 6.392], [7.016, 12.99, 6.392], [10.813, 19.568, 6.392], [1.299, 0.071, 6.286], [5.097, 6.649, 6.286], [8.894, 13.226, 6.286], [6.45, 1.471, 6.015], [2.652, 8.049, 6.015], [6.45, 14.626, 6.015], [3.501, 4.756, 5.941], [7.298, 11.334, 5.941], [3.501, 17.911, 5.941], [6.804, 4.268, 5.5], [3.006, 10.845, 5.5], [6.804, 17.423, 5.5], [5.332, 1.457, 7.413], [9.129, 8.035, 7.413], [5.332, 14.612, 7.413], [3.554, 3.791, 7.425], [7.352, 10.368, 7.425], [3.554, 16.946, 7.425], [2.172, 1.129, 7.339], [5.97, 7.707, 7.339], [9.767, 14.284, 7.339], [1.731, 6.329, 7.454], [5.529, 12.906, 7.454], [9.326, 19.484, 7.454], [5.205, 4.229, 7.655], [9.003, 10.807, 7.655], [5.205, 17.384, 7.655], [1.021, 2.484, 7.339], [4.819, 9.061, 7.339], [8.616, 15.638, 7.339], [3.681, 2.038, 7.194], [7.478, 8.616, 7.194], [3.681, 15.193, 7.194], [6.004, 5.059, 8.875], [9.802, 11.636, 8.875], [6.004, 18.214, 8.875], [7.807, 2.671, 8.875], [4.01, 9.248, 8.875], [7.807, 15.826, 8.875], [1.379, 5.426, 8.875], [5.176, 12.003, 8.875], [8.974, 18.581, 8.875], [2.391, 0.204, 8.875], [6.189, 6.781, 8.875], [9.986, 13.359, 8.875], [6.223, 1.969, 8.875], [2.426, 8.546, 8.875], [6.223, 15.124, 8.875], [2.779, 4.405, 8.875], [6.576, 10.982, 8.875], [10.374, 17.56, 8.875], [7.595, 4.385, 8.875], [3.798, 10.962, 8.875], [7.595, 17.54, 8.875], [5.41, 1.475, 10.323], [1.55, 8.094, 10.29], [5.347, 14.65, 10.248], [3.623, 3.943, 10.336], [7.4, 10.505, 10.322], [3.628, 17.072, 10.335], [2.463, 1.195, 10.322], [6.197, 7.768, 10.337], [10.049, 14.329, 10.326], [1.385, 6.368, 10.333], [5.157, 12.935, 10.338], [9.063, 19.461, 10.385], [5.214, 4.623, 10.371], [8.979, 11.23, 10.35], [5.203, 17.791, 10.364], [1.031, 2.172, 10.317], [4.766, 8.748, 10.347], [8.65, 15.333, 10.294], [3.84, 2.218, 10.285], [7.572, 8.79, 10.26], [3.802, 15.36, 10.232], [6.099, 5.104, 11.757], [2.276, 11.681, 11.732], [6.125, 18.252, 11.733], [7.812, 2.637, 11.81], [3.914, 9.229, 11.821], [7.788, 15.807, 11.7], [1.39, 5.462, 11.844], [5.199, 12.026, 11.839], [9.096, 18.512, 11.899], [2.577, 0.218, 11.708], [6.221, 6.828, 11.759], [10.067, 13.426, 11.781], [6.229, 1.959, 11.744], [2.264, 8.741, 11.7], [6.18, 15.283, 11.531], [2.821, 4.472, 11.805], [6.547, 10.952, 11.759], [10.456, 17.38, 11.89], [7.638, 4.357, 11.896], [3.819, 10.969, 11.948], [7.673, 17.495, 11.929], [5.405, 1.471, 13.183], [1.507, 8.23, 13.17], [6.068, 14.606, 13.082], [3.698, 4.164, 13.286], [7.35, 10.871, 13.291], [3.883, 17.147, 13.371], [1.739, 0.45, 13.212], [5.406, 7.046, 13.289], [9.147, 13.495, 13.269], [1.26, 6.571, 13.121], [5.504, 13.03, 13.196], [9.039, 19.514, 13.28], [5.164, 5.166, 13.245], [8.832, 11.765, 13.121], [5.047, 18.449, 13.109], [8.503, 1.905, 13.176], [4.4, 8.412, 13.234], [7.904, 14.742, 13.119], [4.089, 2.503, 13.367], [7.768, 9.228, 13.63], [5.02, 15.805, 13.797], [12.209, 18.539, 15.284], [10.246, 16.592, 15.227], [8.474, 14.573, 15.232], [12.212, 22.371, 15.094], [10.314, 20.495, 15.141], [8.379, 18.488, 15.064], [14.066, 16.486, 15.253], [12.02, 14.505, 15.271], [14.337, 28.124, 14.946], [12.229, 26.121, 15.117], [10.281, 24.267, 15.094], [8.367, 22.385, 15.371], [14.121, 20.403, 15.264], [14.102, 32.225, 15.128], [12.412, 30.034, 15.332], [10.307, 28.018, 15.045], [15.984, 26.145, 15.455], [14.061, 24.291, 15.278], [10.232, 31.965, 14.95], [15.978, 30.148, 15.248], [14.121, 18.424, 17.236], [12.178, 16.44, 17.246], [10.232, 14.451, 17.259], [14.043, 22.338, 17.262], [12.178, 20.389, 17.247], [10.283, 18.441, 17.218], [8.357, 16.49, 17.193], [6.498, 14.41, 17.18], [16.023, 28.239, 17.211], [14.05, 26.284, 17.25], [12.143, 24.274, 17.17], [10.321, 22.33, 17.208], [8.413, 20.366, 17.24], [15.99, 32.222, 17.154], [14.131, 30.238, 17.258], [12.228, 28.21, 17.189], [10.369, 26.271, 17.226], [8.418, 24.27, 17.307], [12.157, 32.185, 17.136], [10.305, 30.216, 17.17], [12.191, 18.391, 19.183], [10.292, 16.418, 19.183], [8.394, 14.445, 19.183], [12.191, 22.338, 19.183], [10.292, 20.365, 19.183], [8.394, 18.391, 19.183], [14.09, 16.418, 19.183], [12.191, 14.445, 19.183], [14.09, 28.258, 19.183], [12.191, 26.284, 19.183], [10.292, 24.311, 19.183], [8.394, 22.338, 19.183], [14.09, 20.365, 19.183], [14.09, 32.204, 19.183], [12.191, 30.231, 19.183], [10.292, 28.258, 19.183], [15.989, 26.284, 19.183], [14.09, 24.311, 19.183], [10.292, 32.204, 19.183], [15.989, 30.231, 19.183], [14.09, 18.391, 21.129], [12.191, 16.418, 21.129], [10.292, 14.445, 21.129], [14.09, 22.338, 21.129], [12.191, 20.365, 21.129], [10.292, 18.391, 21.129], [8.394, 16.418, 21.129], [6.495, 14.445, 21.129], [15.989, 28.258, 21.129], [14.09, 26.284, 21.129], [12.191, 24.311, 21.129], [10.292, 22.338, 21.129], [8.394, 20.365, 21.129], [15.989, 32.204, 21.129], [14.09, 30.231, 21.129], [12.191, 28.258, 21.129], [10.292, 26.284, 21.129], [8.394, 24.311, 21.129], [12.191, 32.204, 21.129], [10.292, 30.231, 21.129]]}, "notes_on_the_results": {"warnings": ["Relaxed from where they part, the two sides would give 2.42 J/m². The work to part is less, since a side lies lower when it's relaxed as it was first made."]}, "run_times": ["search of a film's placings with PET-MAD (206 atoms): 235 s on 16 vCPUs (Intel Xeon).", "r²SCAN+rVV10 relaxation of a slab, 5 runs (80 to 206 atoms): 134 to 1,323 s each on 16 vCPUs (AMD EPYC, Intel Xeon).", "r²SCAN+rVV10 levels of a slab (206 atoms): 305 s on 16 vCPUs (AMD EPYC)."]}